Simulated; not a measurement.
{"formula": "CsCeSn2Br8", "space_group": "P-1", "property": "relaxed structure and formation energy", "method": {"name": "r²SCAN+U (U = 1 eV on Ce)", "program": "dft", "known_error": "On oxides and halides of Ce and uranium in our tests, it missed measured formation enthalpies by 0.04 eV per atom on average."}, "notes": ["The values with spin–orbit coupling rest on a further run, with no atom moved and the spins started along c. All the others leave it out.", "The hull is built from a list of measured and predicted phases of these elements, in the same method. Most of those were relaxed by a learned potential and then loosely by DFT, which in a few left the potential's cell as it was.", "The energies of the metals with a U, and of O₂, F₂ and Cl₂, each have a shift that is fitted to measured formation enthalpies.", "A label such as Br1 counts that element's sites, in the structure's order.", "The formation energy is relative to bcc Cs, Ce's fitted energy, grey Sn and solid Br₂.", "Our list of phases has no other structure of this formula, so none was compared.", "The electrons with a U may settle in several states, and this is the lowest that a search found in this cell. The moment on Ce is the spin alone, without the orbital moment, which opposes the spin and is usually larger.", "The formation energy isn't corrected for spin–orbit coupling.", "In our tests on UO₂, CeO₂ and CeF₃, the gap in r²SCAN+U was about 1 to 3 eV too narrow (against the measured gaps in Chen and Kaltsoyannis, J. Phys. Chem. C 126, 11426, 2022; Lukens et al., Chemical Science, 2023; and Itoh et al., Journal of Luminescence, 2009).", "r²SCAN+U can choose the wrong magnetic order, or give one to a crystal that really has none."], "caution": "Some of these results are doubtful; see the notes after them.", "values": {"formation_energy_eV_per_atom": -1.47, "energy_above_hull_meV_per_atom": 64, "band_gap_eV": 2.08, "gap_is_direct": true, "least_direct_gap_eV": 2.08, "density_g_per_cm3": 3.95, "volume_Å3_per_atom": 40.25, "magnetic_order": "ferromagnetic", "kind_of_order_is_decided_in_this_method": false, "net_moment_μB_per_formula_unit": 1.0, "band_gap_with_spin_orbit_eV": 2.01, "dimensions_of_bonding": 3, "is_polar": false, "nearest_neighbours_Å": {"Sn–Br": 2.65, "Ce–Br": 2.89, "Cs–Br": 3.54}, "neighbours": {"Cs": "8 Br (6 at 3.54 to 3.65 and 2 at 4.51 Å)", "Ce": "6 Br (2 at 2.89, 2 at 2.93 and 2 at 2.99 Å) [CeBr₆ octahedron, angles 85 to 95°]", "Sn": "4 Br at 2.65 to 3.06 Å [SnBr₄, all to one side, with angles of 82 to 165°; 2 more Br at 3.66 to 3.69 Å]", "Br1": "1 Sn at 2.78 Å and 1 Ce at 2.99 Å", "Br2 and Br3": "1 Ce at 2.89 to 2.93 Å, 1 Sn at 2.95 to 3.06 Å and 1 Cs at 3.54 to 3.59 Å", "Br4": "1 Sn at 2.65 Å and 2 Cs at 3.65 and 4.51 Å"}, "lowest_mixture_of_other_formulas": [{"formula": "CsCe2Br7", "space_group": "Pnma", "share_of_atoms": 0.417, "formation_energy_eV_per_atom": -2.243}, {"formula": "CsSn2Br5", "space_group": "I4/mcm", "share_of_atoms": 0.333, "formation_energy_eV_per_atom": -1.175, "structure_is_from": "the Materials Project"}, {"formula": "SnBr2", "space_group": "Pnma", "share_of_atoms": 0.25, "formation_energy_eV_per_atom": -0.831, "structure_is_from": "the Materials Project"}], "energy_above_that_mixture_meV_per_atom": 64}, "structure": {"cell": {"a": 6.687, "b": 7.237, "c": 10.098, "alpha": 82.13, "beta": 86.21, "gamma": 88.5}, "sites": [["Cs", "1a", 0, 0, 0], ["Ce", "1b", 0, 0, 0.5], ["Sn", "2i", 0.4961, 0.4967, 0.2534], ["Br", "2i", 0.2511, 0.3409, 0.4704], ["Br", "2i", 0.2483, 0.8473, 0.2954], ["Br", "2i", 0.2653, 0.8527, 0.7108], ["Br", "2i", 0.2458, 0.4124, 0.0792]], "relaxed_in": "r²SCAN+U (U = 1 eV on Ce)", "before_relaxation": {"source": "a calculated one from the Alexandria database", "space_group": "P-1", "cell": {"a": 6.927, "b": 7.422, "c": 9.936, "alpha": 83.7, "beta": 85.78, "gamma": 87.06}, "sites": [["Cs", "1a", 0, 0, 0], ["Ce", "1b", 0, 0, 0.5], ["Sn", "2i", 0.4819, 0.4839, 0.25], ["Br", "2i", 0.238, 0.3284, 0.4684], ["Br", "2i", 0.2473, 0.8372, 0.2928], ["Br", "2i", 0.2597, 0.8518, 0.708], ["Br", "2i", 0.2615, 0.3939, 0.0572]]}}, "notes_on_the_results": {"notes": ["DFT reaches this structure both by itself and after a learned potential has taken the relaxation's first steps. No distortion of lower symmetry was looked for, except any that an order of spins or orbitals brings, so the crystal may be unstable against one.", "Through its 6 Br, Ce shares corners with 6 Sn. Through its 4 Br, Sn shares corners with 3 Ce. That count leaves out Cs.", "The magnetic order is undecided, since the lowest states are too close to rank with confidence.", "The magnetic order is in doubt, since the runs that ranked the orders may have filled the orbitals differently.", "Occupations of the f shells' natural orbitals, out of 1 for each spin, with U = 1 eV on Ce: Ce, majority 1.00, 0.04, 0.03 × 2, 0.01 × 3 and minority 0.02 × 3, 0.01 × 3, 0.00.", "The band gap is direct, at the zone-boundary point k = (0.5, 0.5, 0.5). Both edges of the gap belong to the majority spin. The valence bands are as high at Γ, to within 0.01 eV. Here k is in the reciprocal axes of the conventional cell."]}, "run_times": {"relaxation_and_ground_state": ["The learned potential PET-MAD, first guess at the structure, which DFT may not use (12 atoms): 14 s on 4 vCPUs (AMD EPYC).", "r²SCAN+U single point, 13 runs (12 atoms): from 32 s (12 k-points, spin-polarised, light settings) to 6.3 min (18 k-points, spin-polarised, light settings) on 4 vCPUs (Intel Xeon), summing to 34 min.", "r²SCAN+U single point, 8 runs (24 atoms, spin-polarised): from 47 s (9 k-points, light settings) to 11 min (48 k-points) on 16 vCPUs (Intel Xeon), summing to 23 min.", "r²SCAN+U search for the lowest filling of the orbitals, 3 runs (12 atoms, 8 k-points, spin-polarised, light settings): 3.8 to 4.7 min each on 4 vCPUs (Intel Xeon), summing to 13 min.", "r²SCAN+U relaxation, 4 runs (spin-polarised): from 2.6 min (12 atoms, 18 k-points, 8 steps) to 4.7 min (12 atoms, 24 k-points, 14 steps) on 16 vCPUs (Intel Xeon), summing to 14 min.", "r²SCAN+U relaxation (24 atoms, 48 k-points, spin-polarised, 2 steps): 3.6 min on 32 vCPUs (Intel Xeon).", "r²SCAN+U single point with band energies, 3 runs (12 atoms, spin-polarised): from 86 s (80 k-points, bands at 110 k-points) to 3.2 min (80 k-points, bands at 54 k-points) on 16 vCPUs (Intel Xeon), summing to 6.1 min.", "r²SCAN+U+SOC single point with band energies (12 atoms, 18 k-points, bands at 19 k-points): 10 min on 16 vCPUs (Intel Xeon).", "Together these used 19 vCPU-hours."]}}